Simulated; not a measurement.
{"formula": "Sc3Pt2Zn3", "space_group": "P-62m", "property": "plasma frequency and Fermi velocity", "method": {"name": "r²SCAN", "program": "The DFT code and BoltzTraP2 26.3.1", "known_error": "In our tests on 28 metals, its plasma frequencies missed the measured ones by 13% in the median and were mostly too high, most of all in the magnets Fe and FeSn, at 1.7 and 2.6 times the measured."}, "notes": ["BoltzTraP2 interpolated the bands from 800 irreducible k-points. The sums over the Fermi surface are at 300 K, without spin–orbit coupling. The plasma frequency is Drude's, unscreened. All electrons are taken to have one mean free path λ, which isn't calculated. Correlations that make electrons heavier are left out."], "structure": {"cell": {"a": 6.97, "c": 3.446}, "sites": [["Sc", "3f", 0.4113, 0, 0], ["Pt", "2d", "1/3", "2/3", 0.5], ["Zn", "3g", 0.7754, 0, 0.5]], "relaxed_in": "r²SCAN", "starting_structure": "a calculated one from the Alexandria database"}, "values": {"plasma_frequency_eV": 3.68, "rms_fermi_velocity_1e5_m_per_s": 3.94, "resistivity_times_mean_free_path_1e-16_ohm_m2": 16.1, "lowest_plasma_frequency_eV": 3.09, "highest_plasma_frequency_eV": 4.63, "resistivity_times_mean_free_path_along_best_axis_1e-16_ohm_m2": 11.4, "resistivity_times_mean_free_path_along_worst_axis_1e-16_ohm_m2": 20.3}, "ground_state": {"method": "r²SCAN", "program": "dft", "energy_above_hull_meV_per_atom": 67, "magnetic_order": "none"}, "notes_on_the_results": {"notes": ["The plasma frequency is 3.09 eV in the ab plane and 4.63 along c, with a root mean square of 3.68. On their own k-mesh, these sums have 0.60 states per eV and atom at the Fermi level.", "The resistivity times λ is 20.3 × 10⁻¹⁶ Ω m² in the ab plane and 11.4 along c, with a harmonic mean of 16.1."]}, "run_times": {"this_property": ["r²SCAN single point with band energies, 2 runs (8 atoms, 432 k-points): 22 s (bands at 64 k-points) and 27 s (bands at 140 k-points) on 4 vCPUs (AMD EPYC).", "r²SCAN single point with band energies, 5 runs (8 atoms, 432 k-points): from 13 s (bands at 294 k-points) to 23 s (bands at 800 k-points) on 16 vCPUs (AMD EPYC), summing to 81 s.", "BoltzTraP2, band interpolation and Boltzmann transport, 4 runs (8 atoms, 7 bands): from 6 s (64 irreducible k-points) to 11 s (800 irreducible k-points) on 4 vCPUs (Intel Xeon), summing to 30 s.", "Together these used 27 vCPU-minutes."]}}